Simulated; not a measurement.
{"material": "P6/mmm TaB₂(10-11) on P6₃/mmc Mg(0001)", "family": "joints between two conductors", "design": {"substrate": "Mg", "film": "TaB2", "fit": 1}, "method": "One abrupt interface between two stoichiometric slabs in vacuum, at 0 K, with the film strained to the substrate. Indices are on the axes of each space group's standard setting. Each crystal was relaxed beforehand in r²SCAN+rVV10 in VASP. The learned potential PET-MAD ranked its faces and endings, and with D3 chose the arrangement, and but for magnetic metals and some other magnets set the film's thinning and inner displacements and each slab's far face, which DFT holds as they are. r²SCAN+rVV10 in our DFT code (PAW, 480 eV, dipole correction) relaxed up to 6 Å on each side of the interface, and the same atoms of each slab alone, for up to three pairs of endings. The values are those of the pair with the highest work of separation less the cost of its two cuts, which is the potential's less what the bare slabs gain in DFT.", "check_against_measurements": {"summary": "The works were compared with published values for 30 pairs. The 6 pairs of solid elements, whose values rest on estimated surface energies, were 0.27 J/m² off (root mean square), but the 24 of a metal on a carbide, nitride or boride, mostly measured as liquid drops and then raised by 28% (the median by which the solid metals' calculated surface energies exceed their liquids' measured surface tensions), were 1.3 J/m² too high on average, and their differences hardly beat predicting none (1.15 against 1.26 J/m²). The work functions of 41 faces, nearly all of elements, were 0.31 eV off, and 0.11 eV too low on average. Works between other compounds, and the distance, are unchecked. About a fifth of the library was added after this comparison: most of its magnets, ordered alloys and semimetals, every crystal of over 24 atoms, and those with Pr, Nd or a noble gas.", "properties": {"work of separation": {"bar": "missed, with an error in a change of 1.18 J/m², against a bar of 0.45 and 1.44 for predicting no change", "least_change_taken_as_resolved": "1.45 J/m²"}, "contact potential": {"bar": "missed, with an error in a change of 0.41 eV, against a bar of 0.30 and 0.82 for predicting no change", "least_change_taken_as_resolved": "0.45 eV"}}}, "warnings": ["Nothing tests how far the two crystals would react in time, or whether this interface could be grown. Other faces, endings or oxygen contents can give very different values."], "caution": "Some of these results are doubtful; see the notes after them.", "substrate": {"formula": "Mg", "space_group": "P6_3/mmc", "lattice_lengths_A": [3.142, 3.142, 5.236], "face": "(0001)", "cells_in_the_ending": 1, "outer_planes_before_relaxing": "Mg, Mg at 2.6 Å", "bare_work_function_eV": 3.87}, "film": {"formula": "TaB2", "space_group": "P6/mmm", "lattice_lengths_A": [3.082, 3.082, 3.31], "face": "(10-11)", "cells_in_the_ending": 1, "outer_planes_before_relaxing": "B, Ta at 0.3 Å, B at 0.7 Å, B at 2.1 Å", "on_the_relaxed_bare_face": "each element's outermost atom lies at a depth of 0.0 Å for B and 0.4 Å for Ta", "note": "The lattice lengths are the unstrained crystal's, and the bare levels the strained film's.", "bare_work_function_eV": 4.48}, "fit": "9 cells of TaB₂(10-11) on 14 of Mg(0001), with [01-1-1] along [11-20], in 119.7 Å² and 232 atoms; the film is strained by +1.4% and +0.0% in the plane and −0.1% along its normal", "values": {"work_of_separation_J_per_m2": 1.96, "shortest_distance_across_A": 2.33, "contact_potential_eV": 0.6}, "standard_errors": {}, "definitions": {"work_of_separation_J_per_m2": "The energy to part the interface into two relaxed slabs, with the film still strained.", "shortest_distance_across_A": "The shortest distance between an atom of the substrate and one of the film.", "contact_potential_eV": "The film's work function less the substrate's, on the bare faces that join."}, "search": ["the learned potential PET-MAD, with D3's dispersion, relaxed 32 placings, and has a work of separation of 2.40 J/m² for this one", "Mg ends, before relaxing and in one cell of its face, in Mg, Mg at 2.6 Å", "TaB₂ ends, before relaxing and in one cell of its face, in B, Ta at 0.3 Å, B at 0.7 Å, B at 2.1 Å"], "other_endings": [], "bonding": "shortest distance across 2.33 Å (B–Mg, the film's atom first); contacts within 1.17 times their covalent radii and 0.7 Å of both atoms' shortest: B–Mg 11.7 per nm² at 2.33–2.60 Å, Ta–Mg 15.0 per nm² at 2.93–3.23 Å", "structure": {"cell_A": [[-6.284, 0.0, 0.0], [1.571, -19.046, 0.0], [0.0, 0.0, 38.4]], "symbols": "Mg Mg Mg Mg Mg Mg Mg Mg Mg Mg Mg Mg Mg Mg Mg Mg Mg Mg Mg Mg Mg Mg Mg Mg Mg Mg Mg Mg Mg Mg Mg Mg Mg Mg Mg Mg Mg Mg Mg Mg Mg Mg Mg Mg Mg Mg Mg Mg Mg Mg Mg Mg Mg Mg Mg Mg Mg Mg Mg Mg Mg Mg Mg Mg Mg Mg Mg Mg Mg Mg B Ta B B Ta B B Ta B B Ta B B Ta B B Ta B B Ta B B Ta B B Ta B B Ta B B Ta B B Ta B B Ta B B Ta B B Ta B B Ta B B Ta B B Ta B B Ta B B Ta B B Ta B B Ta B B Ta B B Ta B B Ta B B Ta B B Ta B B Ta B B Ta B B Ta B B Ta B B Ta B B Ta B B Ta B B Ta B B Ta B B Ta B B Ta B B Ta B B Ta B B Ta B B Ta B B Ta B B Ta B B Ta B B Ta B B Ta B B Ta B B Ta B B Ta B B Ta B B Ta B B Ta B B Ta B", "substrate_atoms": 70, "positions_from_the_learned_potential_A": [[-1.57, -15.42, 7.51], [-3.14, -14.51, 10.12], [-1.57, -15.42, 12.72], [-3.1, -14.56, 15.22], [-0.61, -15.95, 17.7], [-3.14, -12.7, 7.51], [-4.71, -11.79, 10.12], [-3.14, -12.7, 12.72], [-4.6, -11.82, 15.38], [-2.79, -13.15, 17.74], [-4.71, -15.42, 7.51], [0.0, -14.51, 10.12], [-4.71, -15.42, 12.72], [0.05, -14.47, 15.26], [-4.0, -15.76, 18.08], [0.0, -12.7, 7.51], [-1.57, -11.79, 10.12], [-0.0, -12.7, 12.72], [-1.45, -11.85, 15.29], [0.25, -13.09, 18.06], [-1.57, -9.98, 7.51], [-3.14, -9.07, 10.12], [-1.57, -9.98, 12.72], [-3.06, -9.15, 15.25], [-1.65, -10.35, 17.84], [-3.14, -7.26, 7.51], [-4.71, -6.35, 10.12], [-3.14, -7.26, 12.72], [-4.68, -6.36, 15.21], [-3.5, -7.65, 17.7], [-4.71, -9.98, 7.51], [0.0, -9.07, 10.12], [-4.71, -9.98, 12.72], [0.07, -9.07, 15.4], [-4.92, -10.1, 18.01], [0.0, -7.26, 7.51], [-1.57, -6.35, 10.12], [-0.0, -7.26, 12.72], [-1.56, -6.32, 15.43], [-0.62, -7.5, 18.11], [-1.57, -4.53, 7.51], [-3.14, -3.63, 10.12], [-1.57, -4.53, 12.72], [-3.24, -3.58, 15.4], [-2.71, -4.98, 18.14], [-3.14, -1.81, 7.51], [-4.71, -0.91, 10.12], [-3.14, -1.81, 12.72], [-4.84, -0.81, 15.35], [-4.61, -2.34, 18.0], [-4.71, -4.53, 7.51], [0.0, -3.63, 10.12], [-4.71, -4.53, 12.72], [-0.06, -3.55, 15.26], [-5.61, -5.09, 17.68], [0.0, -1.81, 7.51], [-1.57, -0.91, 10.12], [-0.0, -1.81, 12.72], [-1.71, -0.83, 15.3], [-1.42, -2.49, 17.76], [0.0, -18.14, 7.51], [-1.57, -17.23, 10.12], [-0.0, -18.14, 12.72], [-1.65, -17.22, 15.23], [1.25, -18.74, 17.82], [-3.14, -18.14, 7.51], [-4.71, -17.23, 10.12], [-3.14, -18.14, 12.72], [-4.79, -17.15, 15.31], [-2.05, -18.39, 18.04], [-0.14, -1.98, 30.89], [-4.09, -1.7, 30.49], [-5.74, -3.52, 30.62], [-0.2, -4.34, 28.85], [-0.11, -1.93, 28.5], [-1.74, -3.73, 28.18], [-4.78, -2.47, 26.79], [-0.13, -4.26, 26.45], [-0.01, -1.83, 26.1], [-0.77, -2.66, 24.72], [-4.66, -2.34, 24.38], [-0.0, -4.13, 24.03], [-5.31, -0.75, 22.66], [-0.64, -2.54, 22.32], [-4.56, -2.25, 21.97], [-5.29, -3.05, 20.45], [-5.19, -0.65, 20.33], [-0.54, -2.44, 19.95], [-4.16, -4.09, 30.89], [-1.82, -3.82, 30.49], [-3.47, -5.63, 30.62], [-4.22, -6.46, 28.85], [-4.12, -4.05, 28.5], [-5.75, -5.84, 28.18], [-2.51, -4.58, 26.79], [-4.14, -6.38, 26.45], [-4.02, -3.94, 26.1], [-4.78, -4.78, 24.72], [-2.39, -4.46, 24.38], [-4.02, -6.25, 24.02], [-3.04, -2.87, 22.66], [-4.67, -4.66, 22.29], [-2.29, -4.37, 21.97], [-3.05, -5.19, 20.5], [-2.9, -2.78, 20.33], [-4.57, -4.54, 19.88], [-1.89, -6.21, 30.89], [0.45, -5.93, 30.49], [-1.2, -7.75, 30.62], [-1.95, -8.57, 28.85], [-1.85, -6.16, 28.5], [-3.48, -7.96, 28.18], [-0.24, -6.7, 26.79], [-1.87, -8.5, 26.45], [-1.75, -6.06, 26.1], [-2.51, -6.89, 24.72], [-0.12, -6.57, 24.37], [-1.75, -8.37, 24.03], [-0.77, -4.98, 22.65], [-2.41, -6.78, 22.29], [-0.04, -6.48, 21.96], [-0.8, -7.32, 20.5], [-0.67, -4.88, 20.3], [-2.33, -6.69, 19.86], [0.38, -8.33, 30.89], [-3.57, -8.05, 30.49], [-5.21, -9.86, 30.62], [0.32, -10.69, 28.85], [0.42, -8.28, 28.5], [-1.21, -10.07, 28.18], [-4.26, -8.82, 26.79], [0.4, -10.61, 26.45], [0.51, -8.17, 26.1], [-0.24, -9.01, 24.72], [-4.14, -8.68, 24.38], [0.52, -10.48, 24.03], [-4.79, -7.1, 22.64], [-0.14, -8.9, 22.31], [-4.06, -8.59, 21.96], [-4.8, -9.43, 20.47], [-4.72, -6.99, 20.28], [-0.06, -8.84, 19.93], [-3.64, -10.44, 30.89], [-1.3, -10.16, 30.49], [-2.94, -11.98, 30.62], [-3.69, -12.81, 28.85], [-3.6, -10.39, 28.5], [-5.23, -12.19, 28.18], [-1.99, -10.93, 26.79], [-3.62, -12.73, 26.45], [-3.5, -10.29, 26.1], [-4.26, -11.13, 24.72], [-1.87, -10.8, 24.38], [-3.5, -12.6, 24.03], [-2.53, -9.22, 22.65], [-4.15, -11.01, 22.33], [-1.79, -10.71, 21.97], [-2.51, -11.53, 20.43], [-2.45, -9.11, 20.31], [-4.06, -10.94, 19.98], [-1.37, -12.56, 30.89], [0.97, -12.28, 30.49], [-0.67, -14.1, 30.62], [-1.42, -14.92, 28.85], [-1.33, -12.51, 28.5], [-2.96, -14.31, 28.18], [0.28, -13.05, 26.79], [-1.35, -14.84, 26.45], [-1.23, -12.41, 26.1], [-1.99, -13.24, 24.72], [0.4, -12.92, 24.38], [-1.23, -14.71, 24.02], [-0.26, -11.34, 22.66], [-1.87, -13.13, 22.31], [0.49, -12.83, 21.97], [-0.25, -13.65, 20.46], [-0.14, -11.24, 20.34], [-1.78, -13.02, 19.92], [0.9, -14.67, 30.89], [-3.04, -14.4, 30.49], [-4.69, -16.21, 30.62], [0.84, -17.04, 28.85], [0.94, -14.63, 28.5], [-0.69, -16.42, 28.18], [-3.73, -15.16, 26.79], [0.92, -16.96, 26.45], [1.04, -14.52, 26.1], [0.28, -15.36, 24.72], [-3.61, -15.04, 24.38], [1.04, -16.83, 24.02], [-4.26, -13.45, 22.66], [0.39, -15.24, 22.29], [-3.52, -14.95, 21.96], [-4.28, -15.78, 20.48], [-4.15, -13.36, 20.33], [0.47, -15.14, 19.84], [-3.11, -16.79, 30.89], [-0.78, -16.51, 30.49], [-2.42, -18.33, 30.62], [-4.74, -0.11, 28.85], [-3.07, -16.74, 28.5], [-4.7, -18.54, 28.18], [-1.46, -17.28, 26.79], [-4.67, -0.03, 26.45], [-2.98, -16.64, 26.1], [-3.73, -17.47, 24.72], [-1.34, -17.15, 24.38], [-2.97, -18.95, 24.03], [-1.99, -15.56, 22.64], [-3.62, -17.36, 22.3], [-1.26, -17.05, 21.96], [-2.0, -17.89, 20.48], [-1.91, -15.46, 20.29], [-3.54, -17.29, 19.9], [-0.84, -18.91, 30.89], [1.49, -18.63, 30.49], [-1.72, -1.4, 30.62], [-2.47, -2.23, 28.85], [-0.8, -18.86, 28.5], [-4.01, -1.61, 28.18], [-0.77, -0.35, 26.79], [-2.4, -2.15, 26.45], [-0.71, -18.76, 26.1], [-3.04, -0.54, 24.72], [-0.64, -0.22, 24.38], [-2.27, -2.02, 24.03], [0.27, -17.68, 22.65], [-2.92, -0.43, 22.32], [-0.56, -0.12, 21.96], [-1.28, -0.94, 20.42], [0.35, -17.57, 20.3], [-2.83, -0.36, 19.97]], "relaxed_positions_A": [[-1.57, -15.42, 7.51], [-3.14, -14.51, 10.12], [-1.57, -15.42, 12.72], [-3.11, -14.56, 15.22], [-0.64, -15.95, 17.75], [-3.14, -12.7, 7.51], [-4.71, -11.79, 10.12], [-3.14, -12.7, 12.72], [-4.61, -11.85, 15.33], [-2.79, -13.1, 17.77], [-4.71, -15.42, 7.51], [0.0, -14.51, 10.12], [-4.71, -15.42, 12.72], [0.04, -14.48, 15.28], [-3.97, -15.76, 18.07], [0.0, -12.7, 7.51], [-1.57, -11.79, 10.12], [0.0, -12.7, 12.72], [-1.46, -11.85, 15.29], [0.28, -13.07, 18.02], [-1.57, -9.98, 7.51], [-3.14, -9.07, 10.12], [-1.57, -9.98, 12.72], [-3.07, -9.16, 15.26], [-1.58, -10.32, 17.84], [-3.14, -7.26, 7.51], [-4.71, -6.35, 10.12], [-3.14, -7.26, 12.72], [-4.69, -6.37, 15.24], [-3.52, -7.67, 17.76], [-4.71, -9.98, 7.51], [0.0, -9.07, 10.12], [-4.71, -9.98, 12.72], [0.08, -9.09, 15.38], [-4.83, -10.22, 17.96], [0.0, -7.26, 7.51], [-1.57, -6.35, 10.12], [0.0, -7.26, 12.72], [-1.56, -6.32, 15.42], [-0.57, -7.53, 18.1], [-1.57, -4.53, 7.51], [-3.14, -3.63, 10.12], [-1.57, -4.53, 12.72], [-3.23, -3.57, 15.39], [-2.67, -4.96, 18.14], [-3.14, -1.81, 7.51], [-4.71, -0.91, 10.12], [-3.14, -1.81, 12.72], [-4.85, -0.8, 15.34], [-4.61, -2.32, 17.99], [-4.71, -4.53, 7.51], [0.0, -3.63, 10.12], [-4.71, -4.53, 12.72], [-0.06, -3.54, 15.28], [-5.63, -5.06, 17.74], [0.0, -1.81, 7.51], [-1.57, -0.91, 10.12], [0.0, -1.81, 12.72], [-1.72, -0.81, 15.32], [-1.43, -2.42, 17.8], [0.0, -18.14, 7.51], [-1.57, -17.23, 10.12], [0.0, -18.14, 12.72], [-1.66, -17.2, 15.23], [1.28, -18.69, 17.83], [-3.14, -18.14, 7.51], [-4.71, -17.23, 10.12], [-3.14, -18.14, 12.72], [-4.8, -17.15, 15.3], [-1.98, -18.48, 18.01], [-0.13, -1.96, 30.96], [-4.07, -1.68, 30.56], [-5.72, -3.5, 30.69], [-0.19, -4.32, 28.92], [-0.09, -1.91, 28.57], [-1.72, -3.71, 28.25], [-4.76, -2.45, 26.86], [-0.11, -4.24, 26.52], [0.01, -1.81, 26.17], [-0.75, -2.64, 24.79], [-4.65, -2.33, 24.46], [0.0, -4.12, 24.1], [-5.32, -0.75, 22.71], [-0.65, -2.53, 22.39], [-4.57, -2.24, 22.03], [-5.31, -3.06, 20.5], [-5.22, -0.66, 20.38], [-0.56, -2.45, 20.01], [-4.14, -4.07, 30.96], [-1.81, -3.8, 30.56], [-3.45, -5.61, 30.69], [-4.2, -6.44, 28.92], [-4.1, -4.03, 28.57], [-5.73, -5.82, 28.25], [-2.49, -4.56, 26.86], [-4.12, -6.36, 26.52], [-4.01, -3.92, 26.17], [-4.76, -4.76, 24.79], [-2.38, -4.44, 24.45], [-4.02, -6.24, 24.09], [-3.04, -2.86, 22.71], [-4.67, -4.65, 22.37], [-2.3, -4.36, 22.03], [-3.07, -5.2, 20.55], [-2.94, -2.78, 20.39], [-4.58, -4.55, 19.95], [-1.87, -6.19, 30.96], [0.46, -5.91, 30.56], [-1.18, -7.73, 30.69], [-1.93, -8.55, 28.92], [-1.83, -6.14, 28.57], [-3.47, -7.94, 28.25], [-0.23, -6.68, 26.86], [-1.86, -8.48, 26.52], [-1.74, -6.04, 26.17], [-2.49, -6.87, 24.79], [-0.11, -6.56, 24.45], [-1.75, -8.36, 24.1], [-0.77, -4.98, 22.7], [-2.41, -6.77, 22.37], [-0.04, -6.47, 22.02], [-0.81, -7.33, 20.54], [-0.69, -4.89, 20.38], [-2.34, -6.69, 19.94], [0.4, -8.3, 30.96], [-3.55, -8.03, 30.56], [-5.19, -9.84, 30.69], [0.34, -10.67, 28.92], [0.43, -8.26, 28.57], [-1.2, -10.05, 28.25], [-4.24, -8.8, 26.86], [0.41, -10.59, 26.52], [0.53, -8.15, 26.17], [-0.22, -8.99, 24.79], [-4.13, -8.67, 24.45], [0.52, -10.47, 24.1], [-4.8, -7.1, 22.7], [-0.15, -8.89, 22.38], [-4.06, -8.58, 22.02], [-4.82, -9.43, 20.51], [-4.73, -7.0, 20.36], [-0.07, -8.84, 20.0], [-3.62, -10.42, 30.96], [-1.28, -10.14, 30.56], [-2.93, -11.96, 30.69], [-3.68, -12.79, 28.92], [-3.58, -10.37, 28.57], [-5.21, -12.17, 28.25], [-1.97, -10.91, 26.86], [-3.6, -12.71, 26.52], [-3.48, -10.27, 26.17], [-4.24, -11.11, 24.79], [-1.86, -10.79, 24.46], [-3.49, -12.59, 24.1], [-2.53, -9.21, 22.7], [-4.16, -11.0, 22.39], [-1.78, -10.7, 22.03], [-2.53, -11.54, 20.47], [-2.46, -9.12, 20.37], [-4.08, -10.94, 20.04], [-1.35, -12.54, 30.96], [0.99, -12.26, 30.56], [-0.66, -14.08, 30.69], [-1.41, -14.9, 28.92], [-1.31, -12.49, 28.57], [-2.94, -14.29, 28.25], [0.3, -13.03, 26.86], [-1.33, -14.82, 26.52], [-1.21, -12.39, 26.17], [-1.97, -13.22, 24.79], [0.41, -12.91, 24.46], [-1.22, -14.7, 24.1], [-0.26, -11.33, 22.71], [-1.88, -13.12, 22.38], [0.49, -12.82, 22.03], [-0.27, -13.66, 20.5], [-0.17, -11.25, 20.39], [-1.8, -13.03, 19.98], [0.92, -14.65, 30.96], [-3.03, -14.38, 30.56], [-4.67, -16.19, 30.69], [0.86, -17.02, 28.92], [0.96, -14.61, 28.57], [-0.67, -16.4, 28.25], [-3.72, -15.14, 26.86], [0.94, -16.94, 26.52], [1.06, -14.5, 26.17], [0.3, -15.34, 24.79], [-3.61, -15.02, 24.45], [1.05, -16.82, 24.1], [-4.27, -13.45, 22.7], [0.39, -15.24, 22.37], [-3.53, -14.94, 22.02], [-4.3, -15.79, 20.52], [-4.18, -13.37, 20.38], [0.46, -15.15, 19.92], [-3.09, -16.77, 30.96], [-0.76, -16.49, 30.56], [-2.4, -18.31, 30.69], [-4.72, -0.09, 28.92], [-3.06, -16.72, 28.57], [-4.69, -18.52, 28.25], [-1.45, -17.26, 26.86], [-4.65, -0.01, 26.52], [-2.96, -16.62, 26.17], [-3.72, -17.45, 24.79], [-1.34, -17.13, 24.45], [-2.97, -18.94, 24.1], [-2.0, -15.56, 22.7], [-3.63, -17.35, 22.37], [-1.26, -17.04, 22.02], [-2.02, -17.9, 20.52], [-1.93, -15.47, 20.37], [-3.56, -17.29, 19.95], [-0.83, -18.89, 30.96], [1.51, -18.61, 30.56], [-1.7, -1.38, 30.69], [-2.45, -2.21, 28.92], [-0.79, -18.84, 28.57], [-3.99, -1.59, 28.25], [-0.75, -0.33, 26.86], [-2.38, -2.13, 26.52], [-0.69, -18.74, 26.17], [-3.02, -0.52, 24.79], [-0.64, -0.21, 24.46], [-2.27, -2.01, 24.1], [0.27, -17.68, 22.7], [-2.93, -0.42, 22.4], [-0.56, -0.11, 22.03], [-1.3, -0.95, 20.47], [0.33, -17.58, 20.37], [-2.85, -0.36, 20.03]], "largest_force_eV_per_A": 0.015}, "notes_on_the_results": {"warnings": ["The joined cell has rearranged, moving an atom of Mg in Mg by 1.6 Å, and another search could end elsewhere."]}, "run_times": ["structure search with the learned potential PET-MAD and D3 (232 atoms): 391 s on 16 vCPUs (AMD EPYC).", "r²SCAN+rVV10 relaxation of a slab in our DFT code, 3 runs (70 to 232 atoms): 68 to 1,586 s each on 16 vCPUs (Intel Xeon).", "r²SCAN+rVV10 single point of a slab in our DFT code, 3 runs (70 to 232 atoms): 121 to 1,129 s each on 16 vCPUs (Intel Xeon)."]}